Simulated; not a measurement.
{"material": "amorphous SiO₂/largely crystalline HfO₂ with an oxide layer of 75% Lu and 25% Ho", "family": "dipole layers between amorphous silica and largely crystalline hafnia", "design": {"dopant": "Ho", "codopant": "Lu", "share": 75}, "added_cations_1e14_per_cm2": {"Ho": 1.81, "Lu": 5.44}, "method": "Learned potentials made this structure. NEP89 quenched the two films, and PET-MAD relaxed them, and then, with every mass set to 25 u, melted the middle of the stack at 5000 K, held it at 3200 K for 4.5 ps, cooled it to 1400 K in 9 ps and then to 100 K, and relaxed it. r²SCAN in our DFT code at 500 eV (PAW, Γ point, dipole correction) then relaxed it for up to 12 steps, towards 0.12 eV/Å. Atoms tagged 0 stayed where the potentials put them, and those tagged 2 moved as one body. The undoped stacks' and crystalline oxides' values were calculated beforehand in our DFT code, with the same PAW files. A threshold shift is the vacuum step of a blank, which is the same stack with a layer of HfO₂, less this stack's. The learned potential is poor for open 4f shells, so it melted Y in place of Ho, and only the DFT relaxation tells the two apart. There Ho is trivalent, with its 4f electrons held in the core, so their levels are left out of the gap.", "check_against_measurements": "This method missed its check: for six elements, differences between mean shifts were 0.32 V off, where 0.25 was allowed and predicting no change gives 0.44. That supports a large change's direction, and not its size. The other quantities are unchecked. No measured shift was compared for Ho. No measured shift was compared for Lu.", "limits": "There is no silicon channel, gate metal or fixed charge, and the layer was put at the interface by hand. The potentials have no explicit long-range electrostatics. PET-MAD's energies favour large dipoles more than r²SCAN's do, so it probably exaggerates differences between layers. The slab's free faces can set its gap. The melt's height is fixed by an assumed volume for each oxide, which the added thickness mostly repeats.", "note": "This is one small glass. Its step scatters from glass to glass by 0.6 to 1.2 V, depending on the layer, so only the mean of many is a prediction. A state's shares are as our DFT code divides it among the atoms, and another division would give other shares.", "caution": "Some of these results are doubtful; see the notes after them.", "zero_of_the_shifts": "The blank only adds HfO₂ to HfO₂, which should shift nothing, yet its vacuum step lies 0.26 ± 0.05 V from that of the stack with no layer, for an unknown cause. So the zero of these shifts is unsure by about that much, and those from the blank were mostly more negative than the measured ones. This layer's mean shift is negative from the blank and positive from the stack with no layer, so the calculation doesn't show which way it moves a threshold.", "threshold_shift_of_all_cells_V": {"mean": -0.136, "standard_error": 0.077, "cells": 128, "mean_from_the_stack_with_no_layer": 0.129}, "r2SCAN": {"vacuum_step_hafnia_less_silica_eV": -0.519, "slab_gap_eV": 3.65, "highest_filled_state_shares": {"O": 0.85, "Si": 0.0, "Hf": 0.01, "Lu": 0.12, "Ho": 0.02}, "lowest_empty_state_shares": {"O": 0.58, "Si": 0.4, "Hf": 0.0, "Lu": 0.01, "Ho": 0.01}, "threshold_shift_V": -1.069, "largest_force_left_eV_per_angstrom": 0.23, "dopants": {"Ho": {"effective_coordination_number": 4.69, "oxygen_bond_angstrom": 2.211, "share_of_its_oxygens_on_Si": 0.8, "share_of_its_oxygens_on_Hf": 0.2}, "Lu": {"effective_coordination_number": 5.11, "oxygen_bond_angstrom": 2.203, "share_of_its_oxygens_on_Si": 0.69, "share_of_its_oxygens_on_Hf": 0.31}}, "Si_O_Si_bridges": 37, "oxygens_on_one_Si": 21, "O_O_bonds": 0}, "structure_from_the_learned_potentials": {"cell_angstrom": [10.5, 10.5, 29.0], "elements": "O Si O O Si O O O O O O O Si Si O O Si Si O O Si O O O O O O Si Si O Si Si O Si Si Si O Si O O O Si Si O O O O O Si Si O O Si Si O O O O O O Si O O O O Si O O O O Si O O O O Hf O O Hf O O O O O O O Hf O O O O O O Hf O O O O Hf O O O Hf Hf O O Hf Hf O O O O O O O O Hf O Hf O Hf Hf O Hf O Hf O Hf O Hf Hf O Hf O O Hf O Hf Hf O O Hf O Hf O Lu O O O Lu O O Ho Lu O Ho O O Lu Lu O Lu O O", "tags": "11101010001001110000010010011111101100010101111100010010000101001011001012222211221111222121212211221211112221111112122212222121211121212221121111111111111111111111", "positions_angstrom": [[2.045, 6.732, 8.95], [6.172, 8.528, 15.806], [9.929, 9.047, 12.607], [10.174, 3.996, 5.184], [3.447, 3.005, 14.136], [6.128, 1.006, 5.662], [5.545, 1.54, 10.062], [4.032, 7.667, 8.286], [0.287, 7.834, 7.5], [8.171, 8.088, 7.85], [4.5, 10.005, 12.25], [9.475, 1.37, 5.576], [5.433, 10.312, 6.556], [2.699, 5.251, 9.006], [9.957, 8.575, 9.844], [8.52, 7.216, 11.558], [9.619, 8.668, 8.25], [2.504, 10.096, 6.818], [2.319, 4.42, 5.563], [2.261, 8.677, 6.016], [0.765, 8.012, 5.956], [6.704, 6.839, 9.875], [1.303, 0.606, 6.445], [10.314, 9.224, 5.345], [6.017, 7.821, 12.314], [5.412, 8.695, 6.239], [7.575, 3.194, 5.486], [2.171, 2.459, 16.781], [2.937, 9.418, 12.028], [5.041, 2.565, 13.968], [5.798, 9.275, 13.009], [9.916, 7.99, 11.402], [10.141, 4.204, 9.788], [4.936, 7.294, 6.981], [7.845, 4.212, 12.882], [1.346, 1.511, 12.252], [6.409, 2.52, 7.788], [6.594, 1.3, 8.85], [6.242, 6.45, 7.428], [2.661, 4.665, 10.43], [8.523, 5.543, 8.408], [6.996, 6.814, 11.484], [10.264, 0.127, 6.229], [8.068, 1.288, 9.512], [7.388, 2.769, 12.266], [3.749, 5.881, 18.06], [2.653, 2.234, 12.934], [6.977, 10.339, 12.724], [9.132, 2.937, 5.893], [0.816, 5.0, 5.816], [6.099, 10.469, 8.039], [3.001, 8.505, 10.657], [6.217, 2.586, 6.163], [9.75, 4.507, 8.282], [10.389, 1.274, 12.977], [9.269, 3.171, 7.497], [0.504, 5.069, 7.414], [4.152, 6.164, 6.105], [0.719, 6.55, 5.252], [1.978, 0.153, 11.632], [3.755, 4.588, 6.336], [2.966, 2.132, 15.427], [2.544, 9.824, 8.41], [3.454, 4.271, 7.899], [2.515, 8.675, 13.346], [7.463, 6.754, 8.421], [7.539, 4.277, 14.526], [0.561, 6.887, 11.76], [3.888, 0.28, 6.416], [4.923, 3.544, 5.837], [2.799, 8.284, 9.097], [9.679, 10.195, 7.692], [1.336, 0.732, 19.737], [2.754, 2.411, 21.796], [0.029, 2.403, 21.99], [4.159, 7.652, 22.286], [2.787, 0.654, 23.747], [8.038, 0.655, 23.747], [6.518, 2.788, 15.532], [6.724, 2.849, 17.601], [0.022, 5.899, 21.995], [8.033, 4.154, 23.761], [6.616, 4.072, 19.848], [6.326, 5.882, 18.128], [3.37, 2.689, 17.919], [1.376, 3.955, 19.694], [9.406, 4.15, 22.286], [2.783, 4.151, 23.756], [0.348, 0.648, 23.805], [9.454, 2.384, 18.195], [2.746, 5.897, 21.799], [6.594, 7.804, 19.724], [7.996, 5.897, 21.8], [7.691, 5.883, 19.674], [8.005, 2.413, 21.8], [0.029, 9.398, 21.987], [1.362, 1.085, 17.068], [3.903, 7.614, 20.095], [1.496, 2.402, 23.378], [8.035, 7.65, 23.751], [9.126, 7.529, 20.165], [5.594, 7.657, 23.816], [5.184, 4.169, 18.259], [10.427, 4.278, 18.359], [6.685, 0.745, 19.53], [9.144, 4.273, 20.051], [4.159, 4.154, 22.285], [6.747, 2.405, 23.383], [5.275, 9.402, 21.994], [1.162, 3.703, 16.813], [5.013, 4.204, 16.239], [9.388, 4.25, 12.426], [5.21, 7.207, 16.085], [3.914, 4.133, 20.088], [1.026, 6.02, 18.248], [0.344, 7.651, 23.811], [10.337, 0.518, 18.419], [5.598, 0.654, 23.808], [9.41, 7.648, 22.283], [5.592, 4.154, 23.814], [10.394, 7.652, 18.639], [4.164, 0.655, 22.282], [2.783, 7.65, 23.753], [6.742, 5.903, 23.386], [5.28, 2.406, 21.993], [7.776, 2.408, 19.52], [5.272, 5.905, 22.0], [2.592, 9.399, 19.646], [2.753, 9.401, 21.798], [2.495, 5.876, 19.686], [7.64, 9.558, 19.671], [6.272, 9.067, 17.341], [1.495, 9.398, 23.378], [0.191, 9.543, 15.239], [8.005, 9.401, 21.798], [2.7, 2.278, 19.797], [0.341, 4.149, 23.812], [9.416, 0.65, 22.28], [6.745, 9.402, 23.38], [3.822, 0.613, 20.171], [1.376, 7.691, 20.035], [1.491, 5.898, 23.382], [9.014, 5.952, 17.984], [5.087, 7.635, 18.3], [5.382, 9.315, 14.594], [5.691, 1.501, 12.075], [9.159, 0.65, 20.144], [3.594, 9.07, 17.936], [9.921, 6.266, 14.93], [9.084, 10.44, 14.122], [7.629, 8.178, 15.203], [7.712, 1.324, 15.15], [9.227, 2.294, 10.988], [0.649, 7.748, 14.102], [6.89, 5.36, 12.196], [8.158, 6.152, 15.805], [0.91, 2.543, 11.102], [1.048, 9.259, 18.095], [2.117, 9.483, 16.206], [0.792, 4.76, 11.526], [2.121, 7.463, 15.727], [3.508, 5.88, 15.81], [3.062, 4.555, 14.169], [9.062, 9.382, 18.235]]}, "structure_after_r2SCAN": {"cell_angstrom": [10.5, 10.5, 29.0], "elements": "O Si O O Si O O O O O O O Si Si O O Si Si O O Si O O O O O O Si Si O Si Si O Si Si Si O Si O O O Si Si O O O O O Si Si O O Si Si O O O O O O Si O O O O Si O O O O Si O O O O Hf O O Hf O O O O O O O Hf O O O O O O Hf O O O O Hf O O O Hf Hf O O Hf Hf O O O O O O O O Hf O Hf O Hf Hf O Hf O Hf O Hf O Hf Hf O Hf O O Hf O Hf Hf O O Hf O Hf O Lu O O O Lu O O Ho Lu O Ho O O Lu Lu O Lu O O", "tags": "11101010001001110000010010011111101100010101111100010010000101001011001012222211221111222121212211221211112221111112122212222121211121212221121111111111111111111111", "positions_angstrom": [[2.043, 6.728, 8.928], [6.441, 8.521, 15.57], [10.186, 8.884, 12.458], [10.174, 3.996, 5.184], [3.517, 3.002, 13.71], [6.128, 1.006, 5.662], [5.491, 1.561, 9.99], [4.032, 7.667, 8.286], [0.287, 7.834, 7.5], [8.171, 8.088, 7.85], [4.713, 9.86, 12.087], [9.475, 1.37, 5.576], [5.433, 10.312, 6.556], [2.74, 5.273, 8.998], [10.026, 8.479, 9.808], [8.611, 7.132, 11.542], [9.619, 8.668, 8.25], [2.504, 10.096, 6.818], [2.319, 4.42, 5.563], [2.261, 8.677, 6.016], [0.765, 8.012, 5.956], [6.733, 6.83, 9.879], [1.303, 0.606, 6.445], [10.314, 9.224, 5.345], [6.086, 7.596, 12.368], [5.412, 8.695, 6.239], [7.575, 3.194, 5.486], [2.402, 2.253, 16.332], [3.114, 9.399, 11.978], [5.071, 2.511, 13.451], [5.979, 9.13, 12.879], [10.049, 7.794, 11.306], [10.189, 4.217, 9.776], [4.936, 7.294, 6.981], [8.051, 4.097, 12.767], [1.366, 1.446, 11.913], [6.409, 2.52, 7.788], [6.594, 1.3, 8.85], [6.242, 6.45, 7.428], [2.826, 4.692, 10.416], [8.523, 5.543, 8.408], [7.099, 6.696, 11.457], [10.264, 0.127, 6.229], [8.033, 1.184, 9.537], [7.587, 2.684, 12.121], [3.967, 5.674, 17.631], [2.355, 2.554, 12.634], [7.223, 10.048, 12.469], [9.132, 2.937, 5.893], [0.816, 5.0, 5.816], [6.099, 10.469, 8.039], [3.016, 8.422, 10.662], [6.217, 2.586, 6.163], [9.75, 4.507, 8.282], [10.409, 1.154, 12.588], [9.269, 3.171, 7.497], [0.504, 5.069, 7.414], [4.152, 6.164, 6.105], [0.719, 6.55, 5.252], [2.262, 0.176, 11.534], [3.755, 4.588, 6.336], [3.164, 1.994, 14.947], [2.544, 9.824, 8.41], [3.454, 4.271, 7.899], [2.692, 8.816, 13.383], [7.463, 6.754, 8.421], [7.711, 4.141, 14.387], [0.665, 6.661, 11.679], [3.888, 0.28, 6.416], [4.923, 3.544, 5.837], [2.792, 8.276, 9.089], [9.679, 10.195, 7.692], [1.495, 0.468, 19.293], [2.942, 2.135, 21.3], [0.216, 2.126, 21.495], [4.346, 7.376, 21.79], [2.974, 0.378, 23.251], [8.226, 0.378, 23.252], [6.579, 2.61, 15.157], [6.826, 2.576, 17.165], [0.21, 5.623, 21.499], [8.22, 3.877, 23.266], [6.813, 3.809, 19.384], [6.539, 5.642, 17.668], [3.594, 2.491, 17.462], [1.554, 3.66, 19.178], [9.593, 3.873, 21.791], [2.97, 3.875, 23.261], [0.536, 0.372, 23.31], [9.628, 2.099, 17.679], [2.934, 5.621, 21.303], [6.804, 7.507, 19.354], [8.184, 5.621, 21.305], [7.909, 5.614, 19.221], [8.193, 2.137, 21.305], [0.217, 9.121, 21.491], [1.685, 0.85, 16.679], [4.094, 7.358, 19.643], [1.684, 2.126, 22.883], [8.223, 7.374, 23.256], [9.353, 7.252, 19.661], [5.782, 7.381, 23.32], [5.357, 3.93, 17.859], [10.591, 4.006, 17.851], [6.879, 0.487, 19.103], [9.345, 3.981, 19.571], [4.346, 3.877, 21.79], [6.935, 2.129, 22.887], [5.463, 9.126, 21.498], [1.332, 3.432, 16.332], [5.15, 4.038, 15.814], [9.599, 4.114, 12.378], [5.599, 7.095, 15.706], [4.096, 3.881, 19.617], [1.209, 5.725, 17.77], [0.532, 7.374, 23.315], [10.545, 0.233, 17.909], [5.786, 0.377, 23.313], [9.598, 7.372, 21.787], [5.779, 3.877, 23.319], [10.628, 7.392, 18.129], [4.352, 0.379, 21.786], [2.971, 7.374, 23.258], [6.93, 5.626, 22.89], [5.467, 2.13, 21.498], [7.972, 2.126, 19.052], [5.46, 5.629, 21.504], [2.784, 9.142, 19.163], [2.941, 9.125, 21.302], [2.654, 5.584, 19.206], [7.833, 9.288, 19.148], [6.56, 8.909, 17.146], [1.683, 9.122, 22.883], [0.333, 9.393, 15.042], [8.193, 9.124, 21.303], [2.847, 1.98, 19.31], [0.529, 3.873, 23.317], [9.603, 0.374, 21.785], [6.933, 9.126, 22.885], [4.002, 0.346, 19.666], [1.583, 7.402, 19.541], [1.679, 5.621, 22.887], [9.181, 5.673, 17.534], [5.305, 7.388, 17.966], [5.554, 9.344, 14.46], [6.006, 1.322, 11.892], [9.352, 0.364, 19.627], [3.853, 8.816, 17.478], [9.922, 6.199, 14.761], [9.191, 10.204, 13.875], [7.875, 8.231, 14.904], [7.704, 1.122, 14.713], [9.335, 2.288, 10.778], [0.752, 7.524, 13.943], [7.062, 5.213, 12.091], [8.119, 6.057, 15.59], [0.983, 2.323, 10.63], [1.29, 9.016, 17.662], [2.41, 9.315, 15.714], [1.054, 4.498, 11.583], [2.292, 7.232, 15.429], [3.822, 5.809, 15.412], [3.22, 4.572, 13.791], [9.283, 9.097, 17.738]]}, "notes_on_the_results": {"known_limit": "Where our DFT code holds a lanthanide's 4f shell in the core, it uses pslibrary's PAW files with an added f projector. That projector was set by agreement with VASP, so a repeat in VASP isn't wholly independent. "}, "run_times": ["melt and quench of 2 cells with the learned potential PET-MAD, 64 runs (164 atoms): 2,231 to 6,120 s each on 4 vCPUs (AMD EPYC, Intel Xeon).", "r²SCAN relaxation in our DFT code, 128 runs (164 atoms): 119 to 1,340 s each on 16 vCPUs (AMD EPYC, Intel Xeon).", "HSE06 single point in our DFT code, 4 runs (164 atoms): 562 to 1,025 s each on 16 vCPUs (AMD EPYC, Intel Xeon)."]}